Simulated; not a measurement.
{"formula": "PtZn2In", "space_group": "P6_3/mmc", "property": "Bader charges", "method": {"name": "r²SCAN, with Bader's analysis of the density", "program": "our DFT code", "known_error": "In our tests on over 100 crystals, our DFT code's and VASP's mean charges of an element differed by 0.01 e in the median, and by about 0.3 e at most, in perchlorates, where our DFT code's match a calculation with all the electrons."}, "notes": ["A Bader charge is not an oxidation state: in a salt it's usually smaller, and in an alloy it also counts how the atoms share the space.", "Our own script averages the atoms' charges, and gives any maximum of the density on a bond between two like atoms of a non-metal or metalloid to those atoms.", "Electrons between the atoms, as in an electride, count as an atom's unless the density has a maximum there.", "The values leave out spin–orbit coupling."], "structure": {"cell": {"a": 4.524, "c": 7.87}, "sites": [["Pt", "2c", "1/3", "2/3", 0.25], ["Zn", "4f", "1/3", "2/3", 0.5761], ["In", "2b", 0, 0, 0.25]], "relaxed_in": "r²SCAN", "starting_structure": "a calculated one from the Alexandria database"}, "values": {"mean_charges_e": {"Pt": -1.34, "Zn": 0.36, "In": 0.62}, "mean_basin_volumes_Å3": {"Pt": 22.8, "Zn": 14.3, "In": 18.4}}, "ground_state": {"method": "r²SCAN", "program": "our DFT code", "energy_above_hull_meV_per_atom": 127, "magnetic_order": "none"}, "run_times": {"this_property": ["Our DFT code, r²SCAN single point with Bader charges (8 atoms, 847 k-points): 25 s on 4 vCPUs (Intel Xeon)."]}}